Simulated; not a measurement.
{"formula": "PbMgNpO6", "space_group": "P-31c", "property": "magnetic ordering temperature, exchange couplings and magnons", "method": {"name": "r²SCAN fit to collinear orders' energies, with a classical Monte Carlo", "program": "The DFT code and UppASD 6.0.2", "known_error": "Our tests had too few crystals with such spins to give its error."}, "notes": ["These values belong to the calculated collinear order, which may well not be the real one, and another order would have others.", "The couplings are from the energies of collinear orders, with the relaxed crystal held. 11 runs were made, in cells of up to 36 atoms. The k-meshes have 24 to 48 points.", "The Curie–Weiss temperature is much rougher than an ordering temperature, and can have the wrong sign where couplings compete.", "With the same couplings, quantum spins S would have mean-field and Curie–Weiss temperatures (S + 1)/S times as large as these classical ones.", "The remaining notes are on the crystal's structure and ground state.", "A partly filled 5f shell has several states in r²SCAN, and a calculation can end in one that is up to 0.1 eV per atom above the lowest, with another gap and another ranking of the magnetic orders.", "The ground state's moments on neptunium are the spins alone, without the orbital moments that spin–orbit coupling brings. The real moments on neptunium, and their order, may be quite different, or they may vanish.", "r²SCAN puts the filled 5f levels of neptunium too high and the empty ones too low, so the real gap may be much wider than r²SCAN's, as it was by 1.5 to 2 eV in our tests of three dioxides.", "r²SCAN can choose the wrong magnetic order, or give one to a crystal that really has none."], "caution": "The crystal's structure or ground state is in some doubt; see the notes after the results.", "values": {"neel_temperature_K": null}, "structure": {"cell": {"a": 5.343, "c": 9.314}, "sites": [["Pb", "2b", 0, 0, 0], ["Mg", "2c", "1/3", "2/3", 0.25], ["Np", "2d", "2/3", "1/3", 0.25], ["O", "12i", 0.0043, 0.3435, 0.6324]], "relaxed_in": "r²SCAN", "starting_structure": "a calculated one from the Alexandria database"}, "ground_state": {"method": "r²SCAN", "program": "dft", "energy_above_hull_meV_per_atom": 66, "magnetic_order": "antiferromagnetic", "kind_of_order_is_decided_in_this_method": false}, "notes_on_the_results": {"notes": ["Because of the f moments of Np, none of the figures below is given as a value.", "They are fitted to E = −Σ J e·e over pairs of unit vectors, so a positive J favours parallel spins. There are 4 couplings, out to 9.3 Å, which take in those of longer bonds. Of the couplings, 1 is too small to tell from none, and taken as none. The fit has no separate term for one bond within that reach, at 9.25 Å, so its coupling is either missing or taken in by others. The fit misses the energies by 0.00 meV per spin, where those energies span 0.51 meV per spin. The spins are Np 1.0 μB, by the orders' net moments. Spin–orbit coupling is left out, and the functional describes the f moments of Np badly, so what follows may be far from the truth.", "The chief couplings in meV, each with the first atom's number of such neighbours and how their spins lie: Np–Np +0.09 (6 at 5.34 Å, parallel), −0.04 (6 at 5.59 Å, opposed), +0.01 (6 at 7.73 Å, opposed).", "All of one atom's couplings add up to: Np +0.72 meV. In such a sum each counts as positive where it favours this order. In the model, parallel spins lie 0.17 meV per spin above this order, with the structure held.", "In the model this order is stable against every small turn, so no spiral, canting or other order lies lower.", "In a classical Monte Carlo (UppASD) it orders at 2.1 K, against 2.8 K in mean field. The Curie–Weiss temperature is +1.4 K for these classical spins.", "Magnons, by UppASD's linear spin-wave theory without anisotropy: their band is 2.0 meV wide, and long waves travel at 0.35 km/s in the fastest direction and 0.25 in the slowest.", "The remaining notes are on the crystal's structure and ground state.", "The magnetic order is undecided, since the lowest states are too close to rank with confidence."]}, "run_times": {"this_property": ["r²SCAN single point, 2 runs (18 atoms, 48 k-points, spin-polarised): 32 to 55 s each on 4 vCPUs (Intel Xeon).", "r²SCAN single point, 9 runs (36 atoms, spin-polarised): from 22 s to 85 s (both of those: 24 k-points) on 16 vCPUs (Intel Xeon), summing to 6.6 min.", "UppASD, classical Heisenberg Monte Carlo temperature scan with the model's ground state and spin waves (2 spins and 18 couplings per cell, supercells of some thousands of spins): 21 s on 16 vCPUs (AMD EPYC).", "Together these used 1.9 vCPU-hours."]}}